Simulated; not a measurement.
{"formula": "SrMnF4", "space_group": "Cmc2_1", "property": "Bader charges", "method": {"name": "r²SCAN+U (U = 1.7 eV on Mn), with Bader's analysis of the density", "program": "our DFT code", "known_error": "In our tests on over 100 crystals, our DFT code's and VASP's mean charges of an element differed by 0.01 e in the median, and by about 0.3 e at most, in perchlorates, where our DFT code's match a calculation with all the electrons."}, "notes": ["A Bader charge is not an oxidation state: in a salt it's usually smaller, and in an alloy it also counts how the atoms share the space.", "Our own script averages the atoms' charges, and gives any maximum of the density on a bond between two like atoms of a non-metal or metalloid to those atoms.", "The remaining notes are on the crystal's structure and ground state.", "In our tests on five chlorides and bromides, the gap in r²SCAN with a U was up to 1.5 eV too narrow. We have tested no fluoride, whose gap may be several eV too narrow.", "r²SCAN+U can choose the wrong magnetic order, or give one to a crystal that really has none."], "caution": "The crystal's structure or ground state is in some doubt; see the notes after the results.", "values": {"mean_charges_e": {"Sr": 1.74, "Mn": 1.64, "F": -0.85}, "mean_basin_volumes_Å3": {"Sr": 17.2, "Mn": 10.2, "F": 15.1}}, "structure": {"cell": {"a": 4.103, "b": 15.217, "c": 5.642}, "sites": [["Sr", "4a", 0, 0.1703, 0], ["Mn", "4a", 0, 0.4166, 0.054], ["F", "4a", 0, 0.0932, 0.5908], ["F", "4a", 0, 0.296, 0.2643], ["F", "4a", 0, 0.3269, 0.7721], ["F", "4a", 0, 0.4568, 0.4256]], "relaxed_in": "r²SCAN+U (U = 1.7 eV on Mn)", "starting_structure": "a guess, made by putting other elements into a known structure and scaling its cell"}, "ground_state": {"method": "r²SCAN+U", "program": "our DFT code", "energy_above_hull_meV_per_atom": 39, "magnetic_order": "antiferromagnetic"}, "notes_on_the_results": {"notes": ["The remaining notes are on the crystal's structure and ground state.", "Another structure of this formula, one from Alexandria in space group I4_1/a, lies 9 meV per atom below the crystal."]}, "run_times": {"this_property": ["Our DFT code, r²SCAN+U single point with Bader charges (24 atoms, 120 k-points, spin-polarised): 53 s on 16 vCPUs (AMD EPYC)."]}}